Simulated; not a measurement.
{"formula": "Ba2YNbO6", "space_group": "Fm-3m", "property": "core-level shift in X-ray photoemission", "of": {"line": "O 1s", "reference": "IrO₂, in space group 136"}, "method": {"name": "r²SCAN without spin–orbit coupling, with a core electron taken out of one atom in a supercell of 40 atoms, and the valence electrons relaxed (ΔSCF). Our own script subtracts the reference crystal's result", "program": "VASP 6.6.1, with our DFT code and pydefect 0.10.1 for a charged supercell's images", "known_error": "In our tests on 16 lines of oxides with a gap, 11 shifts were 0.4 to 1.5 eV above the measured ones, by 1.1 on average, and the others, which were Ti's and those of the narrow-gap Bi₂O₂Se, were up to 0.8 below them."}, "notes": ["The hole leaves the supercell charged. The screening part includes a correction of +0.55 eV for its periodic images, with the electrons' permittivity of 4.4 that our DFT code gives in r²SCAN.", "Counted from the valence band's top, as the known error's measurements of such crystals are too, a shift tells as much of that top as of the atom's charge. Counted from the Fermi level, as most spectra are, the line would lie higher by up to that top's real distance from the conduction band. The top is r²SCAN's, whose error differs between kinds of state, so a small shift between two crystals with unlike tops may be the functional's.", "A positive shift is a higher binding energy than the reference's. The initial-state part is from the level's depth in the ground state, and the screening part is positive where the hole is screened less well than in the reference. Satellites, vibrations and surfaces are left out.", "The level's depth is from the crystal's own cell, and the screening part from two runs of the supercell with the same settings, with the hole and without. There the hole's atom is a species of its own, and the others may have softer PAW files.", "The reference was calculated at its measured structure.", "The remaining notes are on the crystal's structure and ground state.", "In a wide-gap oxide of Ti, V, Nb, Ta, Mo or W, the gap in r²SCAN is typically 0 to 15% below the measured edge of absorption, by our tests."], "values": {"binding_energy_from_the_valence_band_top_eV": 527.55, "binding_energy_shift_eV": -2.45, "initial_state_part_eV": -3.8, "screening_part_eV": 1.35, "counted_from": "the valence band's top", "reference_counted_from": "the Fermi level"}, "structure": {"cell": {"a": 8.46}, "sites": [["Ba", "8c", 0.25, 0.25, 0.25], ["Y", "4a", 0, 0, 0], ["Nb", "4b", 0.5, 0.5, 0.5], ["O", "24e", 0.2641, 0, 0]], "relaxed_in": "r²SCAN", "starting_structure": "a measured one from the Crystallography Open Database"}, "ground_state": {"method": "r²SCAN", "program": "our DFT code", "energy_above_hull_meV_per_atom": 0, "magnetic_order": "none"}, "run_times": {"this_property": ["Our DFT code, r²SCAN DFPT permittivity and Born charges with their ground state (10 atoms, 4×4×4 k-mesh, 4×4×4 k-mesh for the field's response in a reduced basis): 1.8 min on 4 vCPUs (Intel Xeon).", "pydefect, image-charge correction: 2 s on 4 vCPUs (AMD EPYC).", "Its runs, timed or not, include those on its reference."]}}